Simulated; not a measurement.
{"formula": "La2CuGeN", "space_group": "P2_1/m", "property": "plasma frequency and Fermi velocity", "method": {"name": "r²SCAN", "program": "The DFT code and BoltzTraP2 26.3.1", "known_error": "In our tests on 28 metals, its plasma frequencies missed the measured ones by 13% in the median and were mostly too high, most of all in the magnets Fe and FeSn, at 1.7 and 2.6 times the measured."}, "notes": ["BoltzTraP2 interpolated the bands from 274 irreducible k-points. The sums over the Fermi surface are at 300 K, without spin–orbit coupling. The plasma frequency is Drude's, unscreened. All electrons are taken to have one mean free path λ, which isn't calculated. Correlations that make electrons heavier are left out."], "structure": {"cell": {"a": 6.688, "b": 4.014, "c": 8.346, "beta": 107.59}, "sites": [["La", "2e", 0.2021, 0.25, 0.3862], ["La", "2e", 0.2143, 0.25, 0.9618], ["Cu", "2e", 0.5405, 0.25, 0.753], ["Ge", "2e", 0.6769, 0.25, 0.304], ["N", "2e", 0.8469, 0.25, 0.8354]], "relaxed_in": "r²SCAN", "starting_structure": "a calculated one from the Alexandria database"}, "values": {"plasma_frequency_eV": 2.0, "rms_fermi_velocity_1e5_m_per_s": 3.05, "resistivity_times_mean_free_path_1e-16_ohm_m2": 40.5, "lowest_plasma_frequency_eV": 1.23, "highest_plasma_frequency_eV": 2.85, "resistivity_times_mean_free_path_along_best_axis_1e-16_ohm_m2": 21.9, "resistivity_times_mean_free_path_along_worst_axis_1e-16_ohm_m2": 91.0}, "ground_state": {"method": "r²SCAN", "program": "dft", "energy_above_hull_meV_per_atom": 78, "magnetic_order": "none"}, "notes_on_the_results": {"notes": ["The plasma frequency is 2.85 eV along b, 1.52 at 6° from [101] and 1.23 at 8° from [10−1], with a root mean square of 2.00. On their own k-mesh, these sums have 0.35 states per eV and atom at the Fermi level.", "The resistivity times λ is 21.9 × 10⁻¹⁶ Ω m² along b, 57.5 along [101] and 91.0 at 12° from [10−1], with a harmonic mean of 40.5."]}, "run_times": {"this_property": ["r²SCAN single point with band energies, 3 runs (10 atoms, 200 k-points): from 16 s (bands at 100 k-points) to 27 s (bands at 274 k-points) on 16 vCPUs (Intel Xeon), summing to 65 s.", "BoltzTraP2, band interpolation and Boltzmann transport, 2 runs (10 atoms, 4 bands): 2 s (100 irreducible k-points) and 4 s (274 irreducible k-points) on 4 vCPUs (AMD EPYC).", "Together these used 18 vCPU-minutes."]}}